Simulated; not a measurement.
{"formula": "BaNpO4(OH)·H2O", "space_group": "P-1", "property": "band gap", "method": {"name": "HSE06, without phonons or spin–orbit coupling, but for the values that name the coupling", "program": "dft", "known_error": "In our three tests on gaps that end in an empty f level, HSE06 without spin–orbit coupling lay 0 to 1.1 eV above the measured optical gap."}, "notes": ["The change that spin–orbit coupling makes to the gap is from HSE06 made self-consistent with it.", "Coordinates of k are in the reciprocal axes of the conventional cell."], "structure": {"cell": {"a": 6.79, "b": 7.009, "c": 7.406, "alpha": 89.58, "beta": 65.52, "gamma": 66.42}, "sites": [["Ba", "2i", 0.2089, 0.4601, 0.167], ["Np", "1a", 0, 0, 0], ["Np", "1h", 0.5, 0.5, 0.5], ["O", "2i", 0.0754, 0.2341, 0.9799], ["O", "2i", 0.2108, 0.4918, 0.54], ["O", "2i", 0.2475, 0.8418, 0.0712], ["O", "2i", 0.2938, 0.8658, 0.6585], ["O", "2i", 0.3207, 0.0808, 0.3245], ["O", "2i", 0.4648, 0.4384, 0.7554], ["H", "2i", 0.2667, 0.9543, 0.5612], ["H", "2i", 0.3443, 0.964, 0.2354], ["H", "2i", 0.4774, 0.061, 0.3121]], "relaxed_in": "r²SCAN", "starting_structure": "a calculated one from the Materials Project"}, "values": {"band_gap_eV": 3.58, "gap_type": "direct", "valence_top_at": "zone-boundary point k = (0, 0.5, −0.5)", "conduction_bottom_at": "zone-boundary point k = (0, 0.5, −0.5)", "least_direct_gap_eV": 3.58, "band_gap_with_spin_orbit_eV": 3.17, "least_direct_gap_with_spin_orbit_eV": 3.17}, "ground_state": {"method": "r²SCAN", "program": "dft", "energy_above_hull_meV_per_atom": 30, "band_gap_eV": 1.69, "band_gap_with_spin_orbit_eV": 1.36, "magnetic_order": "none"}, "notes_on_the_results": {"notes": ["The conduction bands are as low at Γ, to within 0.01 eV."]}, "run_times": {"this_property": ["HSE06 single point with band energies, 2 runs (22 atoms): 60 s (18 k-points, bands at 1 k-point) and 3.5 min (36 k-points, bands at 7 k-points) on 16 vCPUs (AMD EPYC).", "HSE06+SOC single point with band energies (22 atoms, 18 k-points, bands at 1 k-point): 13 min on 16 vCPUs (AMD EPYC).", "Together these used 4.6 vCPU-hours."]}}